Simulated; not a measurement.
{"formula": "Rb2YNpSe4", "space_group": "P2/m", "property": "Mössbauer parameters", "of": {"nucleus": "237Np"}, "method": {"name": "r²SCAN+rVV10", "program": "dft", "known_error": "In our tests its isomer shifts missed 6 measured ones by 6 mm/s on average, of a range of 92."}, "notes": ["The parameters are for atoms at rest. They are calculated with harder PAW data than usual. Velocities are for the γ ray of 59.54 keV. The coupling is eQVzz, for the ground level's tabulated quadrupole moment Q of +3886 mb (Stone, IAEA, INDC(NDS)-0833, 2021).", "The isomer shift is against NpAl₂, from the density at the nucleus by a straight line that is fitted to the measured shifts of 6 sites. So few sites, of which only one is in a metal, make the known error itself unsure. The one of Np(VI) was missed by 16 mm/s when it was left out of the fit. We haven't compared this nucleus's calculated couplings with measured ones.", "Spin–orbit coupling is left out, which can move the gradients at and beside Np. In our tests it moved some heavy elements' by next to nothing, and Bi's in Bi₂Se₃ by over half.", "The gradients are those of the magnetic state, whose order, uneven filling of the orbitals or slight distortion can give a site a gradient or an asymmetry that the structure's symmetry forbids.", "The remaining notes are on the crystal's structure and ground state.", "A partly filled 5f shell has several states in r²SCAN, and a calculation can end in one that is up to 0.1 eV per atom above the lowest, with another gap and another ranking of the magnetic orders.", "The ground state's moments on neptunium are the spins alone, without the orbital moments that spin–orbit coupling brings. The real moments on neptunium, and their order, may be quite different, or they may vanish.", "r²SCAN puts the filled 5f levels of neptunium too high and the empty ones too low, so the real gap may be much wider than r²SCAN's.", "The ground state's two gaps alone don't show whether spin–orbit coupling has inverted the bands.", "With spin–orbit coupling a gap in r²SCAN+rVV10 is usually too narrow, unless the bands are inverted, so it needn't be nearer the real one than the gap without.", "r²SCAN+rVV10 can choose the wrong magnetic order, or give one to a crystal that really has none."], "caution": "The crystal's structure or ground state is in some doubt; see the notes after the results.", "structure": {"cell": {"a": 7.388, "b": 4.264, "c": 8.277, "beta": 107.35}, "sites": [["Rb", "1a", 0, 0, 0], ["Rb", "1e", 0.5, 0.5, 0], ["Y", "1f", 0, 0.5, 0.5], ["Np", "1g", 0.5, 0, 0.5], ["Se", "2m", 0.2272, 0, 0.6989], ["Se", "2n", 0.2605, 0.5, 0.2992]], "relaxed_in": "r²SCAN+rVV10", "starting_structure": "a calculated one from the Alexandria database"}, "values": {"sites": {"Np": {"isomer_shift_mm_per_s": 24, "quadrupole_coupling_mm_per_s": null}}}, "ground_state": {"method": "r²SCAN+rVV10", "program": "dft", "energy_above_hull_meV_per_atom": 3, "magnetic_order": "ferromagnetic", "kind_of_order_is_decided_in_this_method": false}, "notes_on_the_results": {"notes": ["At Np the calculation gives a quadrupole coupling eQVzz of +18.59 mm/s, from Vzz = +9.50 at 60° to its shortest bond (to Se) and η = 0.08, with Vzz in 10²¹ V/m².", "No quadrupole coupling is given as a value, since the f shell may be partly filled, and this calculation can't be relied on for which of its orbitals are filled.", "No hyperfine field is given, since at Np it usually comes mostly from the 5f electrons' orbital moment, which needs spin–orbit coupling.", "The remaining notes are on the crystal's structure and ground state.", "The magnetic order is undecided, since the lowest states are too close to rank with confidence.", "The gap depends on the order: in r²SCAN+rVV10 and on the same k-points, another state, with opposed spins and no net moment, has a gap that is 0.36 eV wider."]}, "run_times": {"this_property": ["r²SCAN+rVV10 single point with electric field gradients (8 atoms, 240 k-points, spin-polarised, 800 eV cutoff): 4.5 min on 16 vCPUs (Intel Xeon)."]}}